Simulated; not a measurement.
{"formula": "TaCo3", "space_group": "Pm-3m", "property": "a calculation that gave no result", "of": {"calculation": "the phonons' Boltzmann equation", "settings": {"functional": "r2SCAN", "temperature": 300, "grain": 100}}, "method": {"name": "the phonons' Boltzmann equation, for the crystal as relaxed in r²SCAN", "program": "dft"}, "notes": ["The remaining notes are on the crystal's structure and ground state.", "A real form can lie above another if it is made at high pressure or temperature. DFT can also misrank two forms, as r²SCAN puts rutile above anatase, and hcp Co above bcc.", "r²SCAN puts the magnetic metals Cr, Fe and Co too low in energy beside many of their compounds, so one that has been made can seem unstable, most of all where that element is among its competing phases.", "r²SCAN can give a metal moments that are too large, or that the real one lacks, and can choose the wrong order."], "caution": "The crystal's structure or ground state is in some doubt; see the notes after the results.", "structure": {"cell": {"a": 3.619}, "sites": [["Ta", "1a", 0, 0, 0], ["Co", "3c", 0, 0.5, 0.5]], "relaxed_in": "r²SCAN", "starting_structure": "a measured one from the Crystallography Open Database"}, "ground_state": {"method": "r²SCAN", "program": "dft", "energy_above_hull_meV_per_atom": 28, "magnetic_order": "ferromagnetic"}, "notes_on_the_results": {"notes": ["The conductivity isn't settled, since in 1 of the first 2 pairs of displaced supercells the electrons settled with other magnetic moments than the crystal's at rest. The supercells have other k-points and another smearing than the ground state, which can change a metal's moments too.", "The remaining notes are on the crystal's structure and ground state.", "Another structure of this formula, a measured one (COD 1538487) in space group R-3m, lies 7 meV per atom below the crystal."]}, "run_times": {"this_calculation": ["Drawing of randomly displaced supercells: 1 s on 4 vCPUs (AMD EPYC).", "r²SCAN single point, 4 runs (32 atoms, spin-polarised): from 52 s (36 k-points) to 88 s (48 k-points) on 16 vCPUs (AMD EPYC), summing to 4.3 min.", "Together these used 69 vCPU-minutes."]}}